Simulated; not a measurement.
{"formula": "Au5Bi6", "space_group": "C2/m", "property": "Bader charges", "method": {"name": "r²SCAN+rVV10, with Bader's analysis of the density", "program": "our DFT code", "known_error": "In our tests on over 100 crystals, our DFT code's and VASP's mean charges of an element differed by 0.01 e in the median, and by about 0.3 e at most, in perchlorates, where our DFT code's match a calculation with all the electrons."}, "notes": ["Sites are numbered by element in the order of the structure's list, and are given only where an element's atoms differ by 0.05 e or more.", "A Bader charge is not an oxidation state: in a salt it's usually smaller, and in an alloy it also counts how the atoms share the space.", "Our own script averages the atoms' charges, and gives any maximum of the density on a bond between two like atoms of a non-metal or metalloid to those atoms.", "Electrons between the atoms, as in an electride, count as an atom's unless the density has a maximum there.", "The values leave out spin–orbit coupling."], "values": {"mean_charges_e": {"Au": -0.56, "Bi": 0.46}, "charges_of_unlike_sites_e": {"Au1": -0.5, "Au2": -0.53, "Au3": -0.61}, "mean_basin_volumes_Å3": {"Au": 23.7, "Bi": 26.4}}, "structure": {"cell": {"a": 6.572, "b": 10.587, "c": 8.27, "beta": 106.09}, "sites": [["Au", "2a", 0, 0, 0], ["Au", "4g", 0, 0.2751, 0], ["Au", "4h", 0, 0.1315, 0.5], ["Bi", "4i", 0.2942, 0, 0.8008], ["Bi", "8j", 0.2131, 0.3416, 0.7114]], "relaxed_in": "r²SCAN+rVV10", "starting_structure": "a calculated one from the Alexandria database"}, "ground_state": {"method": "r²SCAN+rVV10", "program": "our DFT code", "energy_above_hull_meV_per_atom": 50, "magnetic_order": "none"}, "run_times": {"this_property": ["Our DFT code, r²SCAN+rVV10 single point with Bader charges (11 atoms, 360 k-points): 30 s on 16 vCPUs (Intel Xeon)."]}}